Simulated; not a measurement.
{"formula": "BaPoTeO6", "space_group": "P312", "property": "spin–orbit splittings at the band edges", "method": {"name": "r²SCAN with spin–orbit coupling", "program": "dft", "known_error": "In our tests on 11 semiconductors with no atom heavier than tellurium, r²SCAN's split-off energies were typically 5% under the measured ones (in Carrier and Wei, arXiv:cond-mat/0403409), while its gaps are usually too narrow, and its spin splittings have had only one test against measurement (Sakano et al., arXiv:1205.3005)."}, "notes": ["The bands, and so the gap, were made self-consistent with spin–orbit coupling, with no atom moved.", "Coordinates of k are in the reciprocal axes of the conventional cell.", "The remaining notes are on the crystal's structure and ground state.", "Nearly all the compounds of Po from which the hull is built are copies of like elements' compounds, so a missing competing phase is likelier than usual.", "Without spin–orbit coupling, the gap in r²SCAN of a compound of Pb, Bi or Po can be far wider than the real one, as it is in PbTe and Bi₂Te₃.", "With spin–orbit coupling a gap in r²SCAN is usually too narrow, so it needn't be nearer the real one than the gap without."], "structure": {"cell": {"a": 5.652, "c": 5.603}, "sites": [["Ba", "1a", 0, 0, 0], ["Po", "1d", "1/3", "2/3", 0.5], ["Te", "1f", "2/3", "1/3", 0.5], ["O", "6l", 0.3984, 0.0406, 0.6987]], "relaxed_in": "r²SCAN", "starting_structure": "a guess, made by putting other elements into another crystal's structure, with its cell estimated from like compounds, by learned potentials and a fit to DFT's volumes"}, "values": {"r²SCAN_gap_without_the_coupling_eV": 3.31, "r²SCAN_gap_with_the_coupling_eV": 2.77, "valence_top_at": "near k = (0.33, 0.33, 0.36)", "conduction_bottom_at": "near k = (0.04, 0.01, 0.5)", "valence_spin_splitting_meV": 4, "conduction_spin_splitting_meV": 42, "conduction_spin_splitting_coefficient_α_eV_Å": 0.35}, "ground_state": {"method": "r²SCAN", "program": "dft", "energy_above_hull_meV_per_atom": 26, "magnetic_order": "none"}, "notes_on_the_results": {"notes": ["Without the coupling, neither edge is a threefold level that lies clear of the other bands, so no split-off energy is given.", "Spins at the valence edge: the band's two branches lie 3.8 meV apart. The edge is a valley away from the k-points at which time reversal makes them meet, so it has no linear coefficient.", "Spins at the conduction edge: the band's two branches lie 42 meV apart. The edge lies 0.061 Å⁻¹ from A, where time reversal makes them meet, and 10 meV lower than the band there. Near A they part by 2αk, with a linear coefficient α of 0.35 eV Å across [0 0 1] and next to nothing along it. The spins point towards the point or away from it, in a radial pattern. Their component along any one axis makes up at most 50% of their squared length, with each direction of k weighted by its splitting squared. Rashba's pattern makes up 0% of the spins' squared length, with the same weights."]}, "run_times": {"this_property": ["r²SCAN+SOC single point with band energies (9 atoms, 4×4×4 k-mesh, with a search for the band edges over many further k-points): 79 s on 16 vCPUs (Intel Xeon)."]}}